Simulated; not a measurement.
{"formula": "Li2EuGeS4", "space_group": "I-42m", "property": "relaxed structure and ground state", "method": {"name": "r²SCANh", "program": "our DFT code", "in_general": "The crystal is relaxed with density functional theory in our DFT code, a plane-wave PAW code, using r²SCANh, a hybrid of r²SCAN with a tenth of exact exchange, with spin. DFT starts from a learned potential's guess (PET-MAD or PET-OMat) where that lies near the starting structure, and from the starting structure too where the guess goes far. A few collinear magnetic orders are tried wherever a moment survives, and the relaxation keeps the starting symmetry unless such an order lowers it. All this is at 0 K, for perfectly ordered crystals, without zero-point energy, spin–orbit coupling, a Hubbard U or long-range dispersion forces. Here r²SCAN relaxes each crystal first and searches its magnetic orders. r²SCANh then relaxes it again on a coarser k-mesh, and its energy is corrected to the usual mesh by the change that r²SCAN shows between the two. That leaves an error of about 2 meV per atom in an insulator, and up to 20 in a metal. Where both functionals give a crystal no moments and a gap of over 0.15 eV, and r²SCAN shows that the coarser mesh displaces its structure, that is corrected in the same way.", "caveats": ["With divalent europium a hybrid's gap can depend on the code. In HSE06, on the same structures of 18 such crystals, VASP's gap was 6 to about 75% narrower than that of our DFT code, with a median of 13%. The difference was mostly about 0.2 eV, so it matters most in narrow gaps. Our DFT code is probably nearer to HSE06's own result, since its all-electron and PAW gaps agreed within 3% in three such crystals, though no independent code has confirmed that."]}, "notes": ["Eu's 4f electrons are in the valence. Functionals often place such levels poorly, and we haven't tested r²SCANh on them."], "values": {"volume_Å3_per_atom": 20.61, "density_g_per_cm3": 3.69, "formation_energy_eV_per_atom": -1.446, "band_gap_eV": 1.42, "least_direct_gap_eV": 1.47, "magnetic_order": "antiferromagnetic", "net_spin_moment_μB_per_formula_unit": 0.0, "largest_atomic_spin_moment_μB": 6.91}, "structure": {"cell": {"a": 6.537, "c": 7.719}, "sites": [["Li", "4d", 0, 0.5, 0.25], ["Eu", "2a", 0, 0, 0], ["Ge", "2b", 0, 0, 0.5], ["S", "8i", 0.1965, 0.1965, 0.3369]], "relaxed_in": "r²SCANh", "starting_structure": "a measured one from the Crystallography Open Database", "before_relaxation": {"space_group": "I-42m", "cell": {"a": 6.545, "c": 7.696}, "sites": [["Li", "4d", 0, 0.5, 0.25], ["Eu", "2a", 0, 0, 0], ["Ge", "2b", 0, 0, 0.5], ["S", "8i", 0.1964, 0.1964, 0.3364]]}}, "measured": ["Measured at an unlisted temperature: a = 6.545 Å and c = 7.696 Å (Aitken et al., Chemistry of Materials, 2001; COD 4000111). The relaxed volume is 0.1% larger. In the measured cell, the relaxed fractional coordinates put every atom within 0.01 Å of its measured place."], "notes_on_the_results": {"notes": ["Relaxed Li₂EuGeS₄: space group I-42m, 8 atoms in the primitive cell, 20.61 Å³ per atom, 3.69 g/cm³", "Neighbours: Li has 4 S at 2.46 Å [LiS₄, with angles of 94 and 148°]. Eu has 8 S (4 at 3.08 and 4 at 3.17 Å) [EuS₈ triangular dodecahedron]. Ge has 4 S at 2.21 Å [GeS₄ tetrahedron]. S has 1 Ge at 2.21 Å, 2 Li at 2.46 Å and 2 Eu at 3.08 and 3.17 Å. The shortest Li–Eu distance is 3.80 Å, Li–Ge 3.80 Å, Li–Li 3.86 Å and Eu–Ge 3.86 Å.", "Formation energy: −1.446 eV per atom, from bcc Li (space group Im-3m), distorted bcc Eu (space group Cmme, antiferromagnetic in the lowest state that our search found in r²SCANh), Ge (space group Fd-3m) and orthorhombic S₈ (space group Fddd).", "Magnetism: antiferromagnetic, with no net moment. Spins are opposed in all of the Eu–Eu pairs at 6.02 Å and in none at 6.54 Å. The spins form alternating (001) layers, 3.9 Å apart. The pairs that S bridges at over 140° are Eu–S–Eu at 6.02 Å (149°), all opposed. The moments within atomic spheres, whose radii are about 0.4 of each atom's shortest bond and so grow with it, are Eu ±6.91 μB. r²SCAN searched the magnetic orders from four collinear starts, and its best with opposed spins was then relaxed in r²SCANh, as were parallel spins. In r²SCANh it lies 1.0 meV per Eu below them. In r²SCAN itself, the best order with opposed spins lies 0.5 meV per Eu below parallel spins.", "r²SCAN had relaxed the crystal to 20.55 Å³ per atom.", "Band gap (r²SCANh): 1.42 eV, indirect. The least direct gap is 1.47 eV. That is in the zone of the magnetic cell, which is twice as large as the crystal's primitive cell and folds its bands. On this structure r²SCAN's gap is 0.40 eV, and its least direct gap is 0.43 eV."]}, "run_times": {"this_calculation": ["The learned potential PET-OMat, first guess at the structure, which DFT may not use (8 atoms): 9 s on 4 vCPUs (Intel Xeon).", "Our DFT code, r²SCAN single point, 11 runs (spin-polarised): from 10 s (8 atoms, 75 k-points) to 52 s (16 atoms, 108 k-points) on 4 vCPUs (AMD EPYC), summing to 4.4 min.", "Our DFT code, r²SCAN relaxation (8 atoms, 5×5×5 k-mesh, spin-polarised, 6 steps): 22 s on 4 vCPUs (AMD EPYC).", "Our DFT code, r²SCANh single point, 3 runs (spin-polarised): from 41 s (16 atoms, 32 k-points) to 58 s (8 atoms, 4×4×4 k-mesh) on 16 vCPUs, summing to 2.5 min.", "Our DFT code, PBEsol+U single point, 2 runs (spin-polarised): 4 s (8 atoms, 16 k-points) and 6 s (16 atoms, 8 k-points) on 4 vCPUs (AMD EPYC).", "Our DFT code, r²SCANh single point, 2 runs (spin-polarised): 37 s (8 atoms, 4×4×4 k-mesh) and 1.7 min (16 atoms, 32 k-points) on 16 vCPUs (AMD EPYC).", "Our DFT code, r²SCANh relaxation, 2 runs (spin-polarised, 4 steps): 58 s (16 atoms, 32 k-points) and 63 s (8 atoms, 4×4×4 k-mesh) on 16 vCPUs.", "Our DFT code, r²SCAN single point with band energies, 2 runs (16 atoms, 108 k-points, spin-polarised): 13 s (bands at 15 k-points) and 22 s (bands at 58 k-points) on 16 vCPUs (AMD EPYC).", "Together these used 2.3 vCPU-hours."]}}